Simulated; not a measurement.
{"formula": "CdGaAsS", "space_group": "R3m", "property": "quasiparticle band gap", "method": {"name": "G₀W₀ from r²SCAN, without phonons or spin–orbit coupling, but for the values that name the coupling", "program": "dft", "known_error": "In our tests on 44 semiconductors without heavy atoms, none an oxide, G₀W₀ from r²SCAN missed the measured band gap by 0.15 eV on average, and was more often too wide."}, "notes": ["For the gap with spin–orbit coupling, each band edge is moved as the coupling moves it in r²SCAN.", "The DFT code gives the quasiparticle levels, and our own scripts extrapolate them in plane waves and k-points and interpolate them onto a denser mesh of k-points."], "structure": {"cell": {"a": 4.05, "c": 20.212}, "sites": [["Cd", "3a", 0, 0, 0], ["Ga", "3a", 0, 0, 0.4996], ["As", "3a", 0, 0, 0.8709], ["S", "3a", 0, 0, 0.3844]], "relaxed_in": "r²SCAN", "starting_structure": "a calculated one, made by putting other elements into a structure from the Materials Project or the Crystallography Open Database and relaxing it with the learned potential PET-OMat"}, "values": {"band_gap_eV": 1.54, "gap_type": "direct", "valence_top_at": "Γ", "conduction_bottom_at": "Γ", "least_direct_gap_eV": 1.54, "numerical_error_eV": 0.06, "quasiparticle_weight_at_valence_top": 0.77, "quasiparticle_weight_at_conduction_bottom": 0.79, "gap_between_the_same_states_in_r²SCAN_eV": 1.0, "gap_between_the_same_states_with_bare_exchange_eV": 6.1, "band_gap_with_spin_orbit_eV": 1.45, "least_direct_gap_with_spin_orbit_eV": 1.45}, "ground_state": {"method": "r²SCAN", "program": "dft", "energy_above_hull_meV_per_atom": 12, "band_gap_eV": 1.0, "magnetic_order": "none"}, "notes_on_the_results": {"notes": ["On 256 k-points, with the screening and the empty bands cut off at 100 eV, G₀W₀'s gap is an unconverged 1.54 eV. Extrapolating the mesh, from 108 and 256 points, changes that by +0.03 eV. Extrapolating the basis, by runs with harder PAW files and cutoffs of up to 400 eV on a coarser mesh, and by a remainder that is fitted to higher cutoffs in small cells, changes it by −0.02 eV. The numerical error is about ±0.06 eV, mostly from the basis."]}, "run_times": {"this_property": ["G₀W₀@r²SCAN quasiparticle energies with their ground state, 6 runs (4 atoms): from 6 s (4 k-points, 244 bands, 100 eV screening cutoff) to 28 s (4 k-points, 1,769 bands, 400 eV screening cutoff) on 4 vCPUs (AMD EPYC), summing to 93 s.", "G₀W₀@r²SCAN quasiparticle energies with their ground state (4 atoms, 256 k-points, 244 bands, 100 eV screening cutoff): 17 s on 16 vCPUs (AMD EPYC).", "r²SCAN single point with band energies, 2 runs (4 atoms, 256 k-points): 7 s (bands at 22 k-points) and 8 s (bands at 23 k-points) on 4 vCPUs (AMD EPYC).", "r²SCAN+SOC single point with band energies (4 atoms, 196 k-points, with a search for the band edges over many further k-points): 5 s on 16 vCPUs (AMD EPYC).", "Together these used 13 vCPU-minutes."]}}